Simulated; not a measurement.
{"formula": "Bi12TiO20", "space_group": "I23", "property": "point defect", "of": {"defect": "Nb on Ti's site"}, "method": {"name": "HSE06 supercell at one k-point, with the atoms held where r²SCAN left them after a search in PBEsol, and corrected for its size", "program": "VASP 6.6.1, with our DFT code for the band gap and the permittivities, and pydefect 0.10.1 for the correction", "known_error": "Twenty donors' levels were 0.13 eV from measured ones on average, but the eight deeper than 0.1 eV were 0.3 off and the worst 1.2."}, "notes": ["Charges from +1 to −1 were calculated, in a supercell of 66 atoms whose images lie 10.2 Å apart. There, at one mean-value k-point, away from Γ, VASP relaxed eleven defect structures with PBEsol, and then, with r²SCAN, the best at each charge that the defect held. A relaxation stops, often at its first step in the second functional, once it is predicted to gain under 4 meV more in the first or 8 meV in the second, and that gain is counted. One that runs out of steps may have up to 50 meV left. The size correction (after Kumagai and Oba) uses a static permittivity of 42.", "Only the nearest neighbours are listed, so longer bonds may be left out.", "The remaining notes are on the crystal's structure and ground state.", "With spin–orbit coupling a gap in r²SCAN is usually too narrow, so it needn't be nearer the real one than the gap without."], "caution": "Some of these results are doubtful; see the notes after them.", "structure": {"cell": {"a": 10.216}, "sites": [["Bi", "24f", 0.0159, 0.1769, 0.3189], ["Ti", "2a", 0, 0, 0], ["O", "8c", 0.1932, 0.1932, 0.1932], ["O", "8c", 0.3967, 0.3967, 0.3967], ["O", "24f", 0.0125, 0.3667, 0.7479]], "relaxed_in": "r²SCAN", "starting_structure": "a calculated one from the Materials Project"}, "values": {"host_band_gap_eV": 3.53, "stable_charges": [1, 0], "further_charges_may_be_stable": true, "transition_levels": [{"charges": "+1/0", "above_valence_band_eV": 3.53, "below_conduction_band_eV": 0.0, "kind": "shallow donor"}]}, "ground_state": {"method": "r²SCAN", "program": "our DFT code", "energy_above_hull_meV_per_atom": 0, "magnetic_order": "none"}, "notes_on_the_results": {"notes": ["VASP then ran HSE06 on two of the defect's structures and on the perfect cell, with the atoms held. Those are the states that were stable in r²SCAN or might become so, with any other spin that lay lowest in PBEsol but that neither of the two could hold, and the hybrid hasn't tested any other charge. The valence-band top is the perfect cell's highest level, moved by r²SCAN's step from its k-point to the true top, and the gap of 3.5 eV is HSE06's by our DFT code. These values leave out spin–orbit coupling, which narrows the ground state's gap by 0.29 eV.", "The study in r²SCAN has these doubts. At a charge of −1, but for the move of the conduction-band bottom to HSE06's, electrons are bound hardly more deeply than in the perfect crystal, if at all, and may lie on the host. So that charge isn't counted. Whether a charge more negative than +1 is stable isn't known, since that turns on an energy that this method can't give. The hybrid ran only on its structures, so a level beside a charge of −1 isn't settled here either.", "As the Fermi level rises through the gap, the defect's charge goes from +1 to 0. (+1/0) is shallow: no deeper state of its electron was found, and a hydrogen-like model with a calculated band mass of 0.87 free-electron masses binds it by under 0.01 eV. No negative state was found to be stable in the gap (though the crossing (+1/−1) lies only 0.05 eV inside the conduction band).", "Counting from the valence-band top, the study from r²SCAN's energies, in the same gap, has (+1/−1) at 3.51 eV. Not all of that study's levels are settled.", "At a charge of +1, it has 4 O at 1.87 Å, where Ti had 4 O at 1.83 Å.", "Where Nb has a partly filled d or f shell, its levels are less sure, since its structures and spins come from semilocal functionals, and a hybrid too can misplace such a shell. At a charge of −1 the extra electrons spread widely from each of the search's usual starting structures that settled in PBEsol, whose conduction band lies too low. So four distorted starting structures were relaxed again at a k-point where that band lies 0.62 eV higher. The lowest structure that kept those electrons localised was relaxed in r²SCAN at the usual k-point, and kept them there too.", "A shallow level's depth isn't the hybrid's own, since the model takes its mass and permittivity from the study in r²SCAN. In such a compound of Bi and Ti, HSE06's gap may be too wide as well as too narrow, and the levels' depths err with it.", "The remaining notes are on the crystal's structure and ground state.", "The ground state's band edges weren't searched for again with spin–orbit coupling, so its gap with that may be too wide.", "Without spin–orbit coupling, a wide gap in r²SCAN of an oxide of Bi is typically within about 10% of the measured edge of absorption."]}, "run_times": {"this_property": ["Our DFT code, r²SCAN single point (33 atoms, 5×5×5 k-mesh): 18 s on 16 vCPUs (AMD EPYC).", "Our DFT code, HSE06 single point with band energies (33 atoms, 3×3×3 k-mesh, bands at 2 k-points): 2.4 min on 16 vCPUs (AMD EPYC).", "Our DFT code, r²SCAN single point with band energies (33 atoms, 32 k-points, bands at 4 k-points): 29 s on 4 vCPUs (AMD EPYC).", "Our DFT code, r²SCAN DFPT Γ-point phonons, permittivity and Born charges with their ground state (33 atoms, 3×3×3 k-mesh, further k-points of its own for the field's response): 3.2 min on 16 vCPUs (AMD EPYC).", "pydefect, finite-size charge corrections, 16 runs: 2 to 4 s each on 4 vCPUs (AMD EPYC), summing to 39 s.", "Its runs, timed or not, include those on the perfect crystal, and the semilocal search for the defect's structures."]}}